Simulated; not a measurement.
{"material": "amorphous Sn₇₁Ga₁₆Zn₁₃ oxide", "nominal_atomic_percent": {"Ga": 5.73, "O": 64.16, "Sn": 25.45, "Zn": 4.66}, "how_its_cells_were_made": "The learned potential PET-MAD-S 1.6 cooled 6 melts of about 102 atoms (starting temperature 3100 to 3700 K) at 68 to 81 K/ps, with its pressure corrected to DFT's, to 45% of their starting temperature, and then to 300 K in a few ps. VASP, in r²SCAN+rVV10 without spin, then relaxed each glass's atoms and volume at 0 K. Springs kept the hot anions from pairing. So fast a quench leaves more disorder than a real glass has, and the composition may really crystallise or unmix.", "cell": "Number 4 of 6. One cell's values scatter about the glass's.", "atoms_in_the_cell": {"Ga": 6, "O": 66, "Sn": 26, "Zn": 5}, "structure": {"method": "A learned potential's quench, last relaxed in r²SCAN+rVV10 by our DFT code.", "cubic_cell_side_angstrom": 10.848, "positions_angstrom": {"Ga": [[8.0, 0.73, 5.24], [2.21, 9.96, 3.39], [3.45, 9.72, 9.68], [8.2, 1.35, 9.04], [10.17, 3.08, 6.03], [7.02, 9.54, 7.55]], "O": [[8.59, 3.72, 5.26], [5.61, 3.58, 3.86], [5.1, 5.76, 8.69], [7.3, 2.25, 2.44], [3.2, 4.65, 3.98], [5.99, 0.07, 2.05], [7.75, 1.54, 10.82], [1.55, 3.51, 1.69], [9.08, 7.19, 1.52], [3.71, 2.17, 4.73], [0.68, 9.11, 2.38], [2.46, 3.23, 9.94], [10.28, 2.63, 3.3], [10.75, 8.8, 7.21], [3.89, 7.07, 6.41], [3.45, 8.53, 2.41], [7.82, 5.59, 3.63], [10.21, 5.84, 5.94], [10.68, 3.69, 7.72], [1.36, 6.54, 4.05], [7.63, 8.27, 8.77], [3.82, 0.38, 6.93], [5.65, 2.81, 7.06], [1.22, 1.02, 10.38], [6.29, 1.0, 4.98], [6.75, 0.39, 8.35], [1.04, 3.2, 5.29], [8.86, 3.89, 1.21], [2.11, 9.15, 10.81], [2.2, 6.47, 9.77], [5.64, 2.93, 9.69], [8.21, 9.76, 0.37], [7.97, 5.51, 7.61], [8.17, 3.02, 8.3], [5.28, 8.94, 7.89], [8.17, 9.99, 6.24], [7.58, 4.83, 9.97], [3.98, 0.62, 9.94], [10.0, 6.6, 9.47], [10.57, 9.01, 10.14], [6.22, 4.86, 1.43], [2.53, 9.06, 8.25], [1.11, 6.55, 1.2], [4.45, 8.32, 10.48], [9.91, 0.86, 8.81], [3.95, 10.8, 3.63], [1.26, 0.4, 4.44], [3.51, 5.52, 0.98], [5.96, 5.17, 5.98], [2.13, 8.94, 5.17], [10.34, 5.15, 3.02], [7.31, 7.47, 5.64], [4.35, 2.6, 1.71], [8.63, 10.75, 3.61], [1.42, 6.65, 7.33], [3.19, 3.93, 7.03], [5.12, 8.93, 5.04], [6.91, 7.26, 0.17], [10.07, 0.75, 1.46], [1.2, 1.16, 7.38], [5.25, 6.49, 3.2], [10.77, 3.83, 10.25], [9.65, 1.29, 5.87], [2.12, 0.38, 1.77], [9.97, 8.07, 4.35], [6.97, 8.48, 2.94]], "Sn": [[4.52, 4.63, 2.48], [0.63, 2.26, 8.94], [8.3, 5.74, 5.66], [10.74, 7.17, 2.71], [5.17, 9.34, 3.03], [5.43, 6.93, 5.19], [4.51, 3.79, 5.59], [0.57, 10.29, 0.69], [7.06, 3.35, 0.43], [0.83, 7.85, 8.81], [8.65, 3.78, 3.19], [1.21, 4.44, 3.71], [5.84, 7.46, 9.33], [6.44, 4.27, 8.27], [0.58, 7.49, 5.71], [9.35, 4.75, 8.93], [2.84, 1.83, 0.6], [7.12, 6.65, 2.07], [8.8, 8.04, 10.5], [2.24, 1.5, 5.77], [3.63, 9.12, 6.51], [1.66, 4.85, 0.1], [2.91, 7.48, 0.79], [8.0, 0.35, 1.66], [4.99, 1.42, 8.34], [5.29, 1.58, 3.37]], "Zn": [[10.34, 10.68, 7.14], [3.11, 5.73, 7.69], [8.25, 8.87, 4.51], [10.43, 0.75, 3.66], [10.48, 2.72, 1.27]]}}, "density": {"method": "The volume that VASP's r²SCAN+rVV10 gave after the learned potential's quench.", "known_error": "It was 4% from the measured density (root mean square) in 45 oxide glasses and dense films.", "g_per_cm3": 6.36}, "thermal_conductivity": {"method": "Calculated by the harmonic theory of Allen and Feldman, in r²SCAN+rVV10 without spin, by our plane-wave PAW DFT code. That relaxed the cell's atoms again at its volume, to 0.003 eV/Å, and found its force constants by perturbation theory, at 500 eV and Γ. They were interpolated to 4×4×4 wavevectors, with the long-ranged forces of the Born charges. A mode's diffusivity sums its couplings to the others by the heat flux, and we gave that sum's delta function a Gaussian's standard deviation of 1.1 meV, which is four spacings of the lower half of the modes. The modes have Bose–Einstein statistics, and the structure is frozen at every temperature. Anharmonicity, the long free paths of sound waves, any electrons' heat and a film's interfaces are left out.", "known_error": "It usually reads low, and it failed its check on films. For about 55 bulk oxide glasses at room temperature, it gave a median 0.8 of the measured value, and 0.65 to 1.1 for eight in ten. About a quarter of those were measured as diffusivities, which we multiplied by our own heat capacities. For 19 oxide and nitride films the median was 0.8 too, but that range was 0.5 to 1.6, and it predicted the changes between one laboratory's films no better than assuming none. In–Zn and In–Ga–Zn oxides read 0.45 to 0.75, and no oxide of Hf or Zr could be checked. Other temperatures are nearly unchecked, and the cold values can be much lower still, as Si₃N₄'s was at 100 K.", "at_300_k_w_per_m_k": 0.803, "along_x_y_and_z_at_300_k_w_per_m_k": [0.799, 0.801, 0.809], "by_temperature_w_per_m_k": {"100 K": 0.433, "150 K": 0.58, "200 K": 0.681, "250 K": 0.753, "300 K": 0.803, "400 K": 0.865, "500 K": 0.899, "600 K": 0.919}}, "dielectric_response": {"method": "Perturbation theory in r²SCAN+rVV10 by our DFT code, on a shifted 2×2×2 mesh, with the ions' part from the harmonic modes at Γ. One soft mode can dominate that part in a cell.", "known_error": "These weren't themselves checked against measurements. In 356 oxide cells both constants were a median 2% above those of a method in VASP, whose static constant erred by about 25% against measured oxides. That one was 1.6 to 1.8 times too high for five of nine films with much La or Zr, and only 0.4 to 0.6 of the four highest measured constants, those of Nb₂O₅, SrTa₂O₆, LaLuO₃ and a bismuth borate.", "electronic_dielectric_constant": 4.27, "static_dielectric_constant": 15.0, "mean_born_charges_e": {"Ga": 3.03, "O": -2.06, "Sn": 4.1, "Zn": 2.27}}, "run_times": ["r²SCAN+rVV10 relaxation, perturbation theory with a field and Allen–Feldman sums in our DFT code (103 atoms): 712 s on 16 vCPUs (AMD EPYC)."]}